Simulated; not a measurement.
{"material": "amorphous Si₄₉Al₃₄Ca₁₇ oxide", "nominal_atomic_percent": {"Al": 12.78, "Ca": 6.39, "O": 62.41, "Si": 18.42}, "how_its_cells_were_made": "The learned potential PET-MAD-S 1.6 cooled 6 melts of about 97 atoms (starting temperature 3800 to 4400 K) at 84 to 96 K/ps, with its pressure corrected to DFT's, to 45% of their starting temperature, and then to 300 K in a few ps. VASP, in r²SCAN+rVV10 without spin, then relaxed each glass's atoms and volume at 0 K. Springs kept the hot anions from pairing. So fast a quench leaves more disorder than a real glass has, and the composition may really crystallise or unmix.", "cell": "Number 6 of 6. One cell's values scatter about the glass's.", "atoms_in_the_cell": {"Al": 12, "Ca": 6, "O": 60, "Si": 18}, "structure": {"method": "A learned potential's quench, last relaxed in r²SCAN+rVV10 by our DFT code.", "cubic_cell_side_angstrom": 10.947, "positions_angstrom": {"Al": [[6.19, 4.49, 0.64], [9.34, 1.77, 3.76], [10.48, 6.44, 1.66], [2.93, 3.27, 2.42], [2.49, 1.21, 4.57], [0.34, 1.05, 10.08], [10.81, 7.86, 6.93], [5.07, 8.11, 7.93], [3.49, 4.57, 4.6], [0.75, 8.19, 4.08], [5.26, 9.4, 1.26], [1.63, 2.04, 7.51]], "Ca": [[2.57, 6.76, 1.73], [1.81, 5.08, 8.43], [8.79, 3.11, 0.82], [1.94, 10.01, 7.35], [7.9, 6.96, 10.02], [6.11, 10.71, 4.36]], "O": [[1.81, 4.58, 10.61], [3.16, 6.87, 9.81], [1.41, 0.8, 3.3], [1.43, 0.88, 8.76], [7.29, 5.94, 5.4], [4.83, 5.47, 0.3], [4.04, 6.94, 7.19], [10.12, 1.64, 2.21], [8.41, 0.29, 3.92], [8.18, 3.01, 3.2], [9.85, 8.52, 9.96], [10.77, 2.72, 10.53], [2.99, 3.1, 7.8], [4.53, 4.18, 6.01], [10.06, 2.22, 5.24], [5.79, 2.7, 7.79], [3.27, 4.91, 2.81], [3.75, 10.92, 4.35], [9.58, 7.1, 6.04], [10.48, 4.71, 1.21], [6.35, 2.77, 0.84], [4.52, 4.8, 8.73], [1.96, 0.99, 6.17], [4.88, 9.16, 2.97], [5.6, 0.15, 1.05], [10.37, 9.33, 3.92], [2.5, 5.88, 5.35], [1.59, 8.92, 9.79], [8.39, 9.61, 5.82], [6.75, 6.54, 2.82], [5.86, 1.72, 3.14], [6.12, 8.91, 6.84], [8.52, 2.38, 7.42], [7.76, 8.86, 3.42], [0.57, 7.03, 0.32], [0.25, 3.16, 7.43], [8.04, 9.61, 8.49], [4.8, 6.38, 4.58], [8.05, 6.19, 7.99], [6.7, 8.43, 0.99], [6.78, 0.42, 6.88], [3.9, 2.22, 1.47], [1.12, 8.28, 5.82], [3.71, 8.56, 5.29], [10.58, 9.47, 7.7], [3.9, 9.22, 8.68], [9.79, 0.25, 9.67], [0.98, 0.45, 0.64], [0.43, 6.98, 8.46], [9.29, 4.55, 6.23], [7.7, 5.0, 0.16], [6.81, 2.43, 5.38], [5.95, 4.32, 3.65], [0.53, 6.81, 3.01], [2.23, 8.77, 3.2], [3.82, 8.79, 0.45], [5.67, 7.18, 9.32], [1.35, 2.89, 1.69], [8.95, 7.24, 1.56], [2.98, 2.86, 4.17]], "Si": [[0.67, 3.83, 0.43], [9.6, 9.81, 8.95], [3.17, 8.54, 9.95], [9.8, 3.07, 6.58], [8.89, 9.72, 4.26], [4.6, 6.04, 9.76], [5.38, 1.65, 1.54], [6.28, 5.85, 4.19], [0.38, 7.8, 9.89], [7.01, 2.04, 6.94], [3.65, 6.97, 5.64], [4.49, 3.67, 7.52], [7.59, 7.79, 2.19], [3.55, 9.37, 3.88], [6.73, 2.92, 3.86], [7.38, 9.85, 7.04], [0.73, 1.29, 1.96], [8.53, 5.96, 6.51]]}}, "density": {"method": "The volume that VASP's r²SCAN+rVV10 gave after the learned potential's quench.", "known_error": "It was 4% from the measured density (root mean square) in 45 oxide glasses and dense films.", "g_per_cm3": 2.57}, "thermal_conductivity": {"method": "Calculated by the harmonic theory of Allen and Feldman, in r²SCAN+rVV10 without spin, by our plane-wave PAW DFT code. That relaxed the cell's atoms again at its volume, to 0.003 eV/Å, and found its force constants by perturbation theory, at 500 eV and Γ. They were interpolated to 4×4×4 wavevectors, with the long-ranged forces of the Born charges. A mode's diffusivity sums its couplings to the others by the heat flux, and we gave that sum's delta function a Gaussian's standard deviation of 1.5 meV, which is four spacings of the lower half of the modes. The modes have Bose–Einstein statistics, and the structure is frozen at every temperature. Anharmonicity, the long free paths of sound waves, any electrons' heat and a film's interfaces are left out.", "known_error": "It usually reads low, and it failed its check on films. For about 55 bulk oxide glasses at room temperature, it gave a median 0.8 of the measured value, and 0.65 to 1.1 for eight in ten. About a quarter of those were measured as diffusivities, which we multiplied by our own heat capacities. For 19 oxide and nitride films the median was 0.8 too, but that range was 0.5 to 1.6, and it predicted the changes between one laboratory's films no better than assuming none. In–Zn and In–Ga–Zn oxides read 0.45 to 0.75, and no oxide of Hf or Zr could be checked. Other temperatures are nearly unchecked, and the cold values can be much lower still, as Si₃N₄'s was at 100 K.", "cautions": ["Some of these results are doubtful; see the notes after them."], "at_300_k_w_per_m_k": 0.971, "along_x_y_and_z_at_300_k_w_per_m_k": [0.934, 1.12, 0.864], "by_temperature_w_per_m_k": {"100 K": 0.489, "150 K": 0.68, "200 K": 0.811, "250 K": 0.904, "300 K": 0.971, "400 K": 1.06, "500 K": 1.12, "600 K": 1.15}, "notes_on_the_results": {"cautions": ["In this cell, some interpolated modes away from Γ are imaginary, and are left out."]}}, "dielectric_response": {"method": "Perturbation theory in r²SCAN+rVV10 by our DFT code, on a shifted 2×2×2 mesh, with the ions' part from the harmonic modes at Γ. One soft mode can dominate that part in a cell.", "known_error": "These weren't themselves checked against measurements. In 356 oxide cells both constants were a median 2% above those of a method in VASP, whose static constant erred by about 25% against measured oxides. That one was 1.6 to 1.8 times too high for five of nine films with much La or Zr, and only 0.4 to 0.6 of the four highest measured constants, those of Nb₂O₅, SrTa₂O₆, LaLuO₃ and a bismuth borate.", "electronic_dielectric_constant": 2.44, "static_dielectric_constant": 6.87, "mean_born_charges_e": {"Al": 2.61, "Ca": 2.36, "O": -1.7, "Si": 3.14}}, "run_times": ["r²SCAN+rVV10 relaxation, perturbation theory with a field and Allen–Feldman sums in our DFT code (96 atoms): 389 s on 16 vCPUs (AMD EPYC)."]}